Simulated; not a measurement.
{"formula": "C16H17NO2", "space_group": "P-1", "property": "refractive index and optical absorption", "method": {"name": "r²SCAN+rVV10 by independent particles, moved to HSE06's gap, without excitons, local fields, phonons or spin–orbit coupling", "program": "dft", "known_error": "In our tests on three crystals of molecules or rare-gas atoms the refractive index was 6 to 9% too high, partly because their relaxed cells are denser than the measured ones."}, "notes": ["Local fields, which are strong in a molecule or a molecular ion, would lower the index most along its bonds, and can halve the birefringence, though they hardly changed a carbonate's.", "The onsets rest on HSE06's gap, which is too narrow in such crystals, and leave out excitons, which lower a real edge and so take back much of that error, or reverse it. In our two tests, that gap lay 0.3 and 0.4 eV above the measured edge of absorption.", "Coordinates of k are in the reciprocal axes of the conventional cell.", "The remaining notes are on the crystal's structure and ground state.", "In a crystal of molecules, the gap in r²SCAN+rVV10 was typically 35 to 45% narrower than by G₀W₀ in our tests."], "structure": {"cell": {"a": 7.748, "b": 9.287, "c": 9.909, "alpha": 107.06, "beta": 102.87, "gamma": 107.68}, "sites": [["C", "2i", 0.0284, 0.022, 0.1922], ["C", "2i", 0.1483, 0.4819, 0.6813], ["C", "2i", 0.158, 0.5596, 0.8398], ["C", "2i", 0.1683, 0.05, 0.7925], ["C", "2i", 0.1743, 0.9313, 0.6514], ["C", "2i", 0.1983, 0.2153, 0.7762], ["C", "2i", 0.2453, 0.3489, 0.9224], ["C", "2i", 0.2707, 0.5806, 0.1026], ["C", "2i", 0.2712, 0.7309, 0.1843], ["C", "2i", 0.3159, 0.3413, 0.0594], ["C", "2i", 0.3297, 0.072, 0.9283], ["C", "2i", 0.3322, 0.486, 0.1749], ["C", "2i", 0.3344, 0.7839, 0.3402], ["C", "2i", 0.3681, 0.2078, 0.0737], ["C", "2i", 0.3909, 0.5398, 0.331], ["C", "2i", 0.3928, 0.6901, 0.4137], ["H", "2i", 0.0419, 0.9413, 0.0935], ["H", "2i", 0.0091, 0.3789, 0.6175], ["H", "2i", 0.0501, 0.1398, 0.1826], ["H", "2i", 0.0629, 0.9145, 0.5515], ["H", "2i", 0.0675, 0.2007, 0.6942], ["H", "2i", 0.1448, 0.0433, 0.2912], ["H", "2i", 0.1581, 0.5742, 0.6335], ["H", "2i", 0.1488, 0.8122, 0.6592], ["H", "2i", 0.2245, 0.8043, 0.1302], ["H", "2i", 0.263, 0.4394, 0.6728], ["H", "2i", 0.3149, 0.9765, 0.6387], ["H", "2i", 0.3147, 0.2463, 0.7301], ["H", "2i", 0.3006, 0.9573, 0.9454], ["H", "2i", 0.3368, 0.9013, 0.4054], ["H", "2i", 0.4334, 0.4633, 0.3838], ["H", "2i", 0.4654, 0.0998, 0.9049], ["H", "2i", 0.4389, 0.7346, 0.5355], ["O", "2i", 0.118, 0.6779, 0.8805], ["O", "2i", 0.447, 0.2084, 0.1963], ["N", "2i", 0.2188, 0.4953, 0.9459]], "relaxed_in": "r²SCAN+rVV10", "starting_structure": "a measured one from the Crystallography Open Database"}, "values": {"refractive_index_at_long_wavelengths": 1.79, "electronic_permittivity": 3.19, "refractive_index_at_589_nm": 1.84, "refractive_index_at_589_nm_by_polarisation": {"at 31° from a": 1.56, "at 42° from b": 1.93, "at 33° from c": 2.01}, "birefringence_at_long_wavelengths": 0.378, "birefringence_at_589_nm": 0.45, "abbe_number": 18, "onset_of_direct_absorption_at_1_per_μm_eV": 3.89, "onset_above_band_gap_eV": 0.06, "onset_of_direct_absorption_at_10_per_μm_eV": 3.99, "direct_absorption_at_589_nm_per_μm": 0, "efficiency_of_an_ideal_solar_cell_0.5_μm_thick_by_direct_absorption_percent": 0.1}, "ground_state": {"method": "r²SCAN+rVV10", "program": "dft", "energy_above_hull_meV_per_atom": 139, "magnetic_order": "none"}, "notes_on_the_results": {"notes": ["Every transition is moved up by 0.78 eV, which makes the least direct gap 3.89 eV, as in HSE06. The band gap in HSE06 is 3.83 eV, and without phonons nothing is absorbed between the two.", "The transition across r²SCAN+rVV10's least direct gap, at the zone-boundary point k = (0.5, −0.5, 0), is forbidden or nearly so: its Kane energy 2|p|²/m is under 0.01 eV. The first transition at that point whose mean Kane energy is 1 eV or more lies 0.90 eV higher. But absorption is strong just above that gap, so the transition across the least direct gap doesn't describe the edge.", "Some polarisation reaches 1 per μm at 3.89 eV, and at 4.72 eV all of them do, a spread of 0.83 eV. The first polarisation lies at 28° from c and the last at 48° from a, 68° apart.", "Up to 11 eV, the mean ε₂, smoothed by 0.1 eV, has peaks of 3.0 at 4.2 eV, 2.8 at 5.1 eV, 4.0 at 5.5 eV and 1.8 at 6.4 eV.", "The remaining notes are on the crystal's structure and ground state.", "Its volume ends 7% smaller than in the measured structure from which it began. The calculation leaves out thermal and zero-point expansion."]}, "run_times": {"this_property": ["HSE06 single point with band energies (72 atoms, 12 k-points, bands at 6 k-points): 51 s on 32 vCPUs (Intel Xeon).", "r²SCAN+rVV10 single point with independent-particle optics (72 atoms, 36 k-points, 257 bands, k·p interpolation between the k-points): 46 s on 16 vCPUs (AMD EPYC).", "r²SCAN+rVV10 single point with independent-particle optics (72 atoms, 36 k-points, 1 k-point for the optics, 97 empty bands): 37 s on 16 vCPUs (Intel Xeon).", "Together these used 49 vCPU-minutes."]}}